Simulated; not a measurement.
{"film": "amorphous InGaZnO₄ of low density (5.24 g/cm³)", "atoms_in_a_cell": {"In": 24, "Ga": 24, "Zn": 24, "O": 96}, "method": "Plane-wave PAW calculations in our DFT code, on periodic amorphous cells of about 72 metal atoms, which a learned potential quenched and r²SCAN relaxed. The other methods are single points there, and the nuclei are at rest. DD-PBE0 has 1/ε∞ of exact exchange, and HISS is a double range-separated hybrid. DD-RSH-CAM has Thomas and Fermi's range here, counting the d shells, which isn't fitted to ε(q) as the published method's is. In the gaps that share is 0.307 and that range 1.26 Å⁻¹, while for ε∞ DD-PBE0's share is 1.11 over r²SCAN's ε∞ of the cell. The structures are from the one k-point (¼, ¼, ¼), and the levels and masses from a 2×2×2 mesh that includes Γ. Permittivities are by perturbation theory, with the field on a shifted 2×2×2 mesh. The middle of the smooth cutoff is at 540 eV, or 510 in the hybrids and 570 in TASK, and the ageing's trials were at 330.", "film's_making": "The film is modelled by 8 cubic, periodic and stoichiometric cells of 168 atoms, with no surface and no hydrogen of their own. A learned potential cooled each from a melt, at 10 K/ps from 1,900 to 700 K, in a swollen box that it then released, which left it less dense, with wider voids. r²SCAN relaxed the cells to zero pressure, though a cube keeps a shear stress of about 1 GPa, and aged them: it put a vacancy (neutral, and +2) or a proton at each O, or a hydride beside each metal atom, relaxed, undid that and relaxed again, and kept any form that was over 0.04 eV lower with no O–O or metal–metal bond. A wider search can still find lower ones. A sputtered or ALD film isn't made so, and its structure may differ.", "definitions": "The gap is from the highest filled level to the lowest empty one. The former is a localised tail state, so it isn't a Tauc gap. An edge's zero is the electrostatic potential within 0.5 Å of the O nuclei, less the free atom's, as a mean. It depends on the PAW datasets, so only changes between films in one method mean anything. Those aren't band offsets, since the zero moves with O's neighbours, as a core level does. The mass is the mean of three at the conduction band's minimum, with no carriers. The ions' part is harmonic and at fixed strain, and one soft mode can raise it greatly, so a film's is its cells' median. A metal atom is bonded to each O within 2.65 Å for In, 2.4 for Ga and 2.5 for Zn. The number of atoms that a state is spread over is the inverse of the sum of their shares' squares. Bragg strength is the mean of the three largest |⟨exp(ik·r)⟩|², and crystal-like atoms are counted by Steinhardt's q₆, each for the more ordered of the cations and the anions. A cell that passed 0.35 or 25% was dropped.", "known_errors": "In one cell of InGaZnO₄, Γ alone gave gaps within 0.05 eV (1.1%) of this mesh's in r²SCAN, TASK, HSE06, PBE0, DD-RSH-CAM and G₀W₀, and finer meshes raised r²SCAN's ε∞ by 0.4%. G₀W₀'s gap there, at Γ, was 21% wider from HSE06 than from r²SCAN. Before any ageing, eight cells of InGaZnO₄ that were three times as large had mean gaps at Γ 11 ± 4% narrower in r²SCAN and 7 ± 2% in HSE06 than eight of this size (with standard errors). So the gap isn't converged in size, probably since a larger cell holds a deeper tail state. In r²SCAN those cells were 1.3 ± 0.8% denser, and their mean bonds 0.1 to 0.2% longer. For ten cells drawn at random across the films, r²SCAN in VASP (at 600 eV, with its own PAW datasets) gave gaps at Γ 1.2 to 2.7% narrower than our DFT code's, and pressures of 0.8 to 1.1 GPa, which our DFT code's stiffnesses turn into 0.8 to 1.2% more volume. With harder datasets, at 750 eV and Γ alone, one of them had −0.6 GPa.", "lab_check": "Against measured films, r²SCAN's densities of InGaZnO₄, In₂O₃ and Ga₂O₃ were 2.3% off and the peaks of six bond lengths 0.9% (root mean squares), within our bars of 5 and 2%. Ten measured gaps, of eight compositions from In:Ga:Zn 1:0:1 to Ga₂O₃, were compared with the nearest of ours. On average HSE06's were 21% too narrow, which misses our bar of 15%, r²SCAN's 56%, TASK's 25% and those of G₀W₀ on r²SCAN 6%, while HISS's were 8% too wide, DD-PBE0's 9% and DD-RSH-CAM's 34%. A measured gap is an extrapolated onset, which leaves out the tail states that set these. HSE06's changes with composition were off by 18% of the measured changes (0.14 eV), within our bar of 50%. With no bar set, for InGaZnO₄ and Ga₂O₃ the root of DD-PBE0's ε∞ was 3 to 5% under the refractive index at 620 to 980 nm, and that ε∞ with the ions' part was 1 and 10% over the static permittivity. The masses and edges weren't checked.", "cell": 8, "structure_in_r²SCAN": {"cube's_side_Å": 13.3354, "positions_Å": ["In 8.924 1.212 9.134", "In 1.101 6.630 0.578", "In 11.628 4.656 12.170", "In 4.176 8.875 9.572", "In 5.808 2.459 8.287", "In 12.162 8.437 7.603", "In 12.880 9.653 0.243", "In 1.494 7.351 9.072", "In 4.059 12.668 3.783", "In 2.447 2.335 5.251", "In 6.523 12.320 9.536", "In 4.440 10.765 6.931", "In 8.532 13.162 12.875", "In 8.206 9.768 7.425", "In 7.112 9.514 11.639", "In 10.743 11.598 1.973", "In 6.905 6.882 8.998", "In 7.525 0.036 2.683", "In 5.596 10.044 1.768", "In 3.448 12.696 9.268", "In 6.506 10.720 4.781", "In 3.391 3.751 2.183", "In 4.987 7.686 6.259", "In 3.649 6.865 2.747", "Ga 2.015 0.883 1.298", "Ga 11.092 4.137 3.153", "Ga 9.507 12.333 5.260", "Ga 7.202 5.111 5.925", "Ga 8.990 3.604 0.588", "Ga 9.429 7.166 6.403", "Ga 11.094 1.226 0.132", "Ga 5.590 4.893 0.600", "Ga 8.271 4.167 8.935", "Ga 2.974 9.763 3.693", "Ga 11.643 3.071 9.033", "Ga 12.488 1.210 2.852", "Ga 1.018 1.619 8.214", "Ga 9.214 11.516 10.424", "Ga 0.747 11.922 3.258", "Ga 4.360 10.998 12.075", "Ga 12.425 13.085 5.799", "Ga 0.696 4.942 3.870", "Ga 7.572 7.710 3.887", "Ga 1.365 12.278 11.991", "Ga 5.782 2.676 4.474", "Ga 12.325 7.749 11.174", "Ga 13.195 9.033 3.206", "Ga 6.934 0.286 6.195", "Zn 10.434 9.584 4.875", "Zn 12.457 2.734 5.501", "Zn 9.986 9.280 12.645", "Zn 7.376 7.360 0.563", "Zn 12.114 6.646 4.930", "Zn 9.155 6.266 11.595", "Zn 0.731 4.603 7.060", "Zn 10.486 4.357 6.608", "Zn 1.908 9.199 11.670", "Zn 4.537 7.684 12.864", "Zn 0.133 3.374 0.874", "Zn 3.875 5.445 8.973", "Zn 1.408 10.107 7.996", "Zn 6.092 2.243 1.153", "Zn 3.083 2.713 10.128", "Zn 1.768 7.573 5.606", "Zn 12.520 10.752 10.252", "Zn 0.604 1.928 11.635", "Zn 11.671 0.071 10.641", "Zn 0.718 4.273 10.050", "Zn 5.017 13.045 0.846", "Zn 11.133 11.274 7.803", "Zn 1.740 12.617 6.182", "Zn 7.727 4.839 2.833", "O 11.994 8.526 4.447", "O 6.185 8.437 10.118", "O 6.226 9.485 6.532", "O 9.552 4.307 2.216", "O 12.100 2.864 2.202", "O 2.369 1.064 9.333", "O 0.015 12.448 10.767", "O 3.690 0.526 1.956", "O 5.956 6.309 12.920", "O 3.675 8.860 7.476", "O 5.975 1.893 6.172", "O 5.911 11.927 2.944", "O 10.624 13.199 12.312", "O 1.973 5.413 2.631", "O 3.336 6.962 9.996", "O 0.281 11.883 5.053", "O 4.907 5.284 2.310", "O 5.209 0.557 9.106", "O 7.754 0.093 7.828", "O 12.926 10.761 2.417", "O 8.414 7.753 7.832", "O 7.489 2.615 9.576", "O 4.018 8.900 2.477", "O 3.527 7.230 4.846", "O 3.084 12.083 11.260", "O 0.576 7.845 12.194", "O 8.254 13.153 10.673", "O 4.841 11.067 8.980", "O 6.204 8.936 0.159", "O 0.746 3.177 4.407", "O 1.826 2.891 7.109", "O 6.713 0.498 0.533", "O 3.996 3.116 4.144", "O 2.474 11.425 3.019", "O 12.115 4.473 10.187", "O 13.217 5.073 0.106", "O 10.430 9.609 6.986", "O 10.887 3.646 4.874", "O 12.339 3.583 7.283", "O 8.539 7.976 12.360", "O 11.528 0.195 1.643", "O 2.553 11.638 7.577", "O 0.112 8.167 1.608", "O 10.858 1.440 9.590", "O 8.815 10.790 12.049", "O 4.378 3.633 9.165", "O 12.806 10.387 8.334", "O 2.922 0.361 5.139", "O 3.120 6.938 0.627", "O 6.235 1.610 3.048", "O 10.910 9.895 0.854", "O 5.635 12.377 5.842", "O 5.247 6.429 7.895", "O 11.065 6.696 11.885", "O 1.982 9.384 9.731", "O 4.174 10.574 4.830", "O 9.870 3.540 8.305", "O 8.808 12.311 1.496", "O 4.620 3.306 0.506", "O 6.047 11.360 11.445", "O 6.869 9.319 3.319", "O 1.372 0.524 12.931", "O 11.782 9.507 11.578", "O 1.826 3.383 11.345", "O 8.200 0.209 4.737", "O 11.232 6.790 6.660", "O 7.706 6.724 2.357", "O 9.579 4.514 12.477", "O 10.420 11.344 4.010", "O 1.443 8.907 4.143", "O 1.595 5.297 8.644", "O 9.044 8.197 4.909", "O 12.756 7.551 9.430", "O 12.015 1.037 4.595", "O 6.952 4.072 4.433", "O 10.807 11.779 9.658", "O 7.997 10.727 9.258", "O 12.307 2.445 12.731", "O 0.915 8.283 7.188", "O 9.334 1.810 0.381", "O 8.988 5.452 6.023", "O 8.306 11.078 5.832", "O 13.333 2.251 9.582", "O 0.780 0.325 2.617", "O 0.312 0.415 7.021", "O 1.780 2.683 1.485", "O 12.340 5.525 3.343", "O 8.192 5.649 9.999", "O 6.599 6.761 5.213", "O 0.685 5.871 5.504", "O 3.885 9.220 11.768", "O 7.199 3.921 1.045", "O 4.441 11.304 0.527", "O 6.967 4.311 7.574", "O 1.162 10.645 12.798", "O 10.799 12.688 6.539"], "greatest_shear_stress_from_being_held_cubic_GPa": 1.6}, "network_in_r²SCAN": {"percent_of_atoms_by_their_number_of_bonds": {"In": {"4": 8, "5": 62, "6": 29}, "Ga": {"4": 96, "5": 4}, "Zn": {"3": 8, "4": 92}, "O": {"3": 71, "4": 29}}, "bonds'_quartiles_Å": {"In–O": [2.08, 2.135, 2.193], "Ga–O": [1.829, 1.848, 1.872], "Zn–O": [1.936, 1.97, 2.007]}, "percent_of_linked_polyhedra_that_share": {"a corner": 84, "an edge": 15, "a face": 1}, "radius_of_a_cell's_widest_void_to_the_nuclei_Å": 2.9, "Bragg_strength": 0.17, "percent_of_crystal-like_atoms": 0, "mean_Bader_charges_e": {"In": 1.93, "Ga": 1.94, "Zn": 1.31, "O": -1.3}}, "edge_states_in_HSE06": {"highest_filled": {"atoms_that_it_is_spread_over": 8, "percent_on": {"In": 1, "Ga": 2, "Zn": 13, "O": 85}}, "lowest_empty": {"atoms_that_it_is_spread_over": 143, "percent_on": {"In": 24, "Ga": 11, "Zn": 13, "O": 52}}}, "warnings_on_these_values": ["permittivities: soft_polar_mode"], "values": {"gap, in eV": {"r²SCAN": 1.46, "TASK": 2.47, "HSE06": 2.59, "HISS": 3.47, "DD-PBE0": 3.84, "DD-RSH-CAM": 4.6, "G₀W₀ on r²SCAN": 3.1}, "valence edge against a reference at the O atoms, in eV": {"r²SCAN": -10.15, "TASK": -10.64, "HSE06": -10.99, "HISS": -12.0, "DD-PBE0": -11.81, "DD-RSH-CAM": -12.61}, "conduction edge against a reference at the O atoms, in eV": {"r²SCAN": -8.69, "TASK": -8.17, "HSE06": -8.4, "HISS": -8.52, "DD-PBE0": -7.97, "DD-RSH-CAM": -8.01}, "electron's effective mass, in m₀": {"r²SCAN": 0.273, "TASK": 0.34, "HSE06": 0.299}, "optical permittivity ε∞": {"r²SCAN": 3.68, "DD-PBE0": 3.27}, "ions' part of the static permittivity": {"r²SCAN": 6.8}, "density, in g/cm³": {"r²SCAN": 5.28}, "mean In–O bond, in Å": {"r²SCAN": 2.165}, "mean Ga–O bond, in Å": {"r²SCAN": 1.852}, "mean Zn–O bond, in Å": {"r²SCAN": 1.983}, "mean number of bonds of In": {"r²SCAN": 5.21}, "mean number of bonds of Ga": {"r²SCAN": 4.04}, "mean number of bonds of Zn": {"r²SCAN": 3.92}, "mean number of bonds of O": {"r²SCAN": 3.29}}, "ageing_in_r²SCAN": {"trials": 669, "of_which_lowered_the_cell": 14, "lower_forms_taken": 10, "each_cell's_fall_in_energy_eV": [1.94], "like_trials_afterwards_at_random_sites": 24, "falls_of_over_0.04_eV_in_those": [0.14]}, "note_on_the_runs": "A run of the ageing, or of its test, holds dozens to hundreds of relaxations, of which only the longest gives the steps and atoms below. A figure in a warning there is one run's.", "run_times": ["anneals by molecular dynamics, and relaxations with a learned potential, and not DFT, 7 runs (168 atoms): 190 to 1,215 s each on one shared H100.", "r²SCAN relaxation of the atoms and the volume, in our DFT code, 3 runs (168 atoms): 10 to 12 s each on one H200.", "r²SCAN relaxations that age the cell, in our DFT code, 3 runs (167 to 168 atoms): 115 to 1,214 s each on one H200.", "permittivities by perturbation theory, in r²SCAN and then DD-PBE0, in our DFT code (168 atoms): 205 s on one H200.", "single points in r²SCAN, TASK, HSE06, HISS, DD-PBE0, DD-RSH-CAM, with the search for lower states, in our DFT code (168 atoms): 194 s on one H200.", "G₀W₀ on r²SCAN, in our DFT code (168 atoms): 47 s on one H200.", "effective masses by perturbation theory, in r²SCAN, TASK and HSE06, in our DFT code (168 atoms): 30 s on one H200.", "r²SCAN relaxations that test the cell's ageing, in our DFT code (167 atoms): 106 s on one H200."]}